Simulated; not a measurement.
{"formula": "KIrSi", "space_group": "P4/nmm", "property": "band gap", "method": {"name": "HSE06, without phonons or spin–orbit coupling, but for the values that name the coupling", "program": "dft", "known_error": "In our tests HSE06 closed several narrow gaps, of up to 0.3 eV, and an optical one of 0.75 eV. A zero can also be false where the real crystal has a lower symmetry."}, "caution": "The crystal's structure or ground state is in some doubt; see the notes after the results.", "structure": {"origin_choice": 2, "cell": {"a": 4.114, "c": 8.171}, "sites": [["K", "2c", 0.25, 0.25, 0.3407], ["Ir", "2a", 0.75, 0.25, 0], ["Si", "2c", 0.25, 0.25, 0.8529]], "relaxed_in": "r²SCAN+rVV10", "starting_structure": "a calculated one from the Alexandria database"}, "values": {"band_gap_eV": 0.0, "band_gap_with_spin_orbit_eV": 0.0}, "ground_state": {"method": "r²SCAN+rVV10", "program": "dft", "energy_above_hull_meV_per_atom": 4, "band_gap_eV": 0.0, "band_gap_with_spin_orbit_eV": 0.0, "magnetic_order": "none"}, "notes_on_the_results": {"notes": ["The valence and conduction bands overlap, by at least 0.36 eV.", "When HSE06 is made self-consistent with spin–orbit coupling, any gap is still under 0.05 eV.", "The remaining notes are on the crystal's structure and ground state.", "The crystal's strongest bonds, judged by their lengths, formed layers before its relaxation, and now form a three-dimensional network."]}, "run_times": {"this_property": ["HSE06 single point with band energies (6 atoms, 128 k-points, bands at 5 k-points): 48 s on 16 vCPUs (AMD EPYC).", "HSE06+SOC single point (6 atoms, 128 k-points): 30 s on 16 vCPUs (AMD EPYC).", "Together these used 21 vCPU-minutes."]}}